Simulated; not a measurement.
{"material": "amorphous Si₀.₈La₀.₂O₁.₆₃N₀.₁₈ on GaN", "family": "amorphous insulators on GaN and silicon carbide", "design": {"channel": "GaN", "host": "Si", "guest": "La", "share": 0.2, "nitrogen": 0.1}, "what": "one cell of amorphous Si₀.₈La₀.₂O₁.₆₃N₀.₁₈", "formula": "La8N8O64Si32", "method": "Quenched from the melt with the learned potential PET-MAD, which also gave the vibrations, and relaxed with its cell in r²SCAN (our DFT code). The gap with vibrations is from one snapshot, so its difference from the gap at rest is noisy. A gap is at Γ. It passes over one filled level for every 20 anions, and up to as many empty ones that are spread over fewer than ten atoms. The optical permittivity is from r²SCAN in VASP.", "check_against_measurements": {"summary": "Barriers for holes were compared with 18 photoemission values from three groups, mostly of simple oxides on GaN. A change of insulator within one group's values was 0.63 eV off, against 1.03 eV for predicting no change, but among the metal oxides alone it was hardly better than predicting no change. Barriers for electrons failed the same check (1.6 eV off, no better than no change), and oxynitrides, the interface's own dipole and the other properties are unchecked.", "properties": {"barrier for holes": {"bar": "missed, with an error in a change of 0.63 eV, where 0.5 was allowed and predicting no change gives 1.03", "least_change_taken_as_resolved": "0.65 eV"}}, "failed": {"barrier for electrons": "an error in a change of 1.63 eV, against a bar of 0.50 and 1.60 for predicting no change"}}, "known_limit": "Against 12 measured cases on GaN and SiC, ten of this method's conduction edges were within about 0.8 eV, as often high as low. MgO's was about 3 eV too low, and that of an oxide of Al and Ti 1.5 eV too high. So a change in the barrier for electrons between insulators was no better than predicting none.", "caveats": ["By our own rule, a cell is partly crystallised if its cations' strongest Bragg peak is over half a perfect crystal's. Glassy ones have 0.15 to 0.4 of it, and some lie between.", "The hybrid's gaps of these glasses can miss those of real films by about 2 eV either way. Silica's is 9.9 eV against a measured 8.9 (Afanas'ev and Stesmans, 2000), and MgO's barriers on GaN are 2.3 eV for holes and 0.1 for electrons, against a measured 1.2 and 2.8 (Supardan and colleagues, 2019)."], "quench_ps": 13.8, "partly_crystallised": false, "density_g_cm3": 3.296, "optical_permittivity_zz": 2.775, "gap_ev": {"r2scan": 4.289, "hse06": 5.944, "dielectric_dependent_pbe0": 7.778, "dielectric_dependent_pbe0_with_vibrations": 7.195}, "cations": {"La": {"anions_around": 7.25, "median_bond_angstrom": 2.576}, "Si": {"anions_around": 4.0, "median_bond_angstrom": 1.64}}, "largest_force_left_ev_angstrom": 0.049, "structure_from_learned_potential": {"lattice_angstrom": [[11.713, 0.0, 0.0], [0.0, 11.713, 0.0], [0.0, 0.0, 11.713]], "sites_fractional": [["Si", 0.0227, 0.3039, 0.2299], ["La", 0.8366, 0.9789, 0.2812], ["O", 0.8335, 0.4742, 0.039], ["Si", 0.3144, 0.8986, 0.6133], ["N", 0.4548, 0.1374, 0.4488], ["O", 0.6175, 0.7014, 0.0294], ["Si", 0.136, 0.8212, 0.2246], ["Si", 0.6195, 0.3483, 0.3124], ["Si", 0.805, 0.17, 0.0072], ["O", 0.3671, 0.971, 0.7163], ["Si", 0.012, 0.1485, 0.4226], ["O", 0.9818, 0.0193, 0.4511], ["O", 0.0907, 0.7257, 0.3132], ["O", 0.4605, 0.6045, 0.9005], ["O", 0.2852, 0.945, 0.0178], ["O", 0.3907, 0.7027, 0.3206], ["O", 0.515, 0.2699, 0.2626], ["O", 0.2971, 0.1988, 0.2785], ["O", 0.3594, 0.7397, 0.0906], ["Si", 0.5561, 0.5478, 0.4886], ["O", 0.6451, 0.0233, 0.3093], ["O", 0.71, 0.9128, 0.9012], ["O", 0.5979, 0.0571, 0.0948], ["Si", 0.3694, 0.7137, 0.4583], ["O", 0.6973, 0.6704, 0.2342], ["Si", 0.4095, 0.2413, 0.5292], ["N", 0.7507, 0.8687, 0.1316], ["O", 0.9172, 0.3894, 0.2345], ["O", 0.1327, 0.0992, 0.6954], ["O", 0.0671, 0.6775, 0.7913], ["O", 0.9252, 0.0225, 0.7882], ["Si", 0.8066, 0.3927, 0.1438], ["Si", 0.4361, 0.1645, 0.3115], ["Si", 0.1939, 0.722, 0.7754], ["O", 0.7109, 0.2668, 0.3746], ["O", 0.6154, 0.3282, 0.7785], ["Si", 0.5487, 0.1214, 0.9833], ["Si", 0.0304, 0.2976, 0.9628], ["O", 0.8888, 0.796, 0.9576], ["La", 0.1889, 0.0646, 0.1409], ["La", 0.2995, 0.0871, 0.8523], ["Si", 0.3917, 0.7922, 0.2157], ["O", 0.8272, 0.6261, 0.6641], ["O", 0.628, 0.9904, 0.7094], ["O", 0.1036, 0.5234, 0.4402], ["O", 0.7416, 0.8365, 0.3798], ["La", 0.2425, 0.4859, 0.5701], ["O", 0.2337, 0.9886, 0.5369], ["N", 0.5275, 0.8456, 0.1986], ["Si", 0.5487, 0.4045, 0.6912], ["La", 0.0129, 0.9305, 0.6351], ["O", 0.6789, 0.1741, 0.9429], ["O", 0.2323, 0.6893, 0.4831], ["O", 0.7575, 0.3053, 0.5979], ["La", 0.9004, 0.6173, 0.8992], ["Si", 0.3651, 0.5423, 0.8264], ["O", 0.3166, 0.1975, 0.6263], ["Si", 0.7778, 0.227, 0.4889], ["Si", 0.5957, 0.9275, 0.8267], ["N", 0.6091, 0.5231, 0.6238], ["Si", 0.7225, 0.7017, 0.3666], ["O", 0.1362, 0.3471, 0.2973], ["O", 0.8535, 0.8353, 0.5839], ["O", 0.1426, 0.7756, 0.0924], ["N", 0.407, 0.8296, 0.5288], ["O", 0.7482, 0.0968, 0.5277], ["O", 0.3198, 0.3331, 0.4508], ["O", 0.0964, 0.0593, 0.9541], ["O", 0.2053, 0.8228, 0.678], ["O", 0.1473, 0.4159, 0.7182], ["Si", 0.1611, 0.4088, 0.8509], ["Si", 0.2068, 0.1187, 0.5834], ["N", 0.9185, 0.2173, 0.9175], ["O", 0.5685, 0.4449, 0.3979], ["O", 0.5293, 0.8057, 0.841], ["O", 0.4319, 0.1904, 0.9838], ["O", 0.2712, 0.8678, 0.2464], ["Si", 0.9667, 0.0704, 0.9094], ["O", 0.2679, 0.4796, 0.904], ["Si", 0.2597, 0.8084, 0.0207], ["La", 0.615, 0.924, 0.523], ["O", 0.6875, 0.4144, 0.2111], ["Si", 0.6492, 0.7699, 0.1473], ["N", 0.146, 0.1889, 0.4667], ["Si", 0.6838, 0.6378, 0.6821], ["O", 0.9153, 0.237, 0.4604], ["O", 0.157, 0.2748, 0.8989], ["O", 0.0099, 0.1703, 0.2787], ["O", 0.676, 0.6307, 0.8256], ["Si", 0.8046, 0.8972, 0.002], ["O", 0.0602, 0.2772, 0.0977], ["O", 0.2507, 0.7654, 0.8927], ["Si", 0.5594, 0.9892, 0.2092], ["O", 0.0172, 0.7077, 0.5327], ["O", 0.0383, 0.4347, 0.9221], ["O", 0.6069, 0.6624, 0.4318], ["N", 0.8659, 0.0346, 0.0166], ["Si", 0.5704, 0.6886, 0.9015], ["O", 0.496, 0.3289, 0.5859], ["O", 0.6412, 0.7558, 0.6351], ["La", 0.734, 0.1738, 0.7309], ["O", 0.0619, 0.9364, 0.2247], ["O", 0.8011, 0.2515, 0.1169], ["Si", 0.8773, 0.7043, 0.5548], ["O", 0.8281, 0.6443, 0.4374], ["O", 0.42, 0.5859, 0.5019], ["O", 0.5144, 0.0223, 0.8903], ["Si", 0.2223, 0.2695, 0.3726], ["O", 0.2903, 0.6236, 0.7375], ["O", 0.4223, 0.4507, 0.7418], ["Si", 0.1039, 0.6581, 0.434], ["O", 0.4342, 0.0498, 0.2325]]}, "structure_after_r2scan": {"lattice_angstrom": [[11.391, -0.014, -0.175], [-0.014, 11.648, 0.173], [-0.175, 0.173, 11.95]], "sites_fractional": [["Si", 0.0318, 0.3103, 0.227], ["La", 0.8499, 0.9748, 0.2673], ["O", 0.8287, 0.4717, 0.0378], ["Si", 0.3128, 0.8937, 0.6142], ["N", 0.4642, 0.1331, 0.4529], ["O", 0.6151, 0.6976, 0.0284], ["Si", 0.1319, 0.8259, 0.2159], ["Si", 0.6235, 0.3533, 0.3202], ["Si", 0.8005, 0.172, 0.0125], ["O", 0.3666, 0.9642, 0.7169], ["Si", 0.0162, 0.1516, 0.417], ["O", 0.9824, 0.021, 0.4428], ["O", 0.0791, 0.7384, 0.3101], ["O", 0.4628, 0.5968, 0.8924], ["O", 0.2896, 0.9337, 0.0117], ["O", 0.3861, 0.7014, 0.3254], ["O", 0.5207, 0.2705, 0.2683], ["O", 0.304, 0.1999, 0.2823], ["O", 0.3555, 0.7267, 0.0961], ["Si", 0.555, 0.5504, 0.4894], ["O", 0.6537, 0.0255, 0.3024], ["O", 0.7037, 0.9179, 0.9029], ["O", 0.5922, 0.0419, 0.0902], ["Si", 0.3661, 0.7135, 0.4601], ["O", 0.6937, 0.6634, 0.2377], ["Si", 0.4216, 0.2367, 0.5317], ["N", 0.7564, 0.8589, 0.1286], ["O", 0.9229, 0.3947, 0.231], ["O", 0.1319, 0.1014, 0.6873], ["O", 0.0589, 0.6728, 0.7866], ["O", 0.9231, 0.0318, 0.7936], ["Si", 0.8057, 0.3923, 0.1449], ["Si", 0.4457, 0.1615, 0.3175], ["Si", 0.1895, 0.7172, 0.774], ["O", 0.7129, 0.274, 0.3929], ["O", 0.6262, 0.3393, 0.7878], ["Si", 0.5394, 0.1162, 0.9855], ["Si", 0.0295, 0.3012, 0.9652], ["O", 0.8905, 0.7997, 0.9533], ["La", 0.2192, 0.0666, 0.1344], ["La", 0.2904, 0.0798, 0.8443], ["Si", 0.3908, 0.7841, 0.2156], ["O", 0.8277, 0.6318, 0.6664], ["O", 0.624, 0.9915, 0.7082], ["O", 0.08, 0.5335, 0.4389], ["O", 0.7473, 0.8355, 0.3707], ["La", 0.2261, 0.4818, 0.5624], ["O", 0.2305, 0.9867, 0.5373], ["N", 0.5283, 0.8401, 0.1986], ["Si", 0.5547, 0.4046, 0.692], ["La", 0.0002, 0.941, 0.6349], ["O", 0.6683, 0.1788, 0.9515], ["O", 0.2255, 0.6888, 0.4797], ["O", 0.7791, 0.308, 0.6104], ["La", 0.8979, 0.6171, 0.9015], ["Si", 0.3661, 0.5353, 0.8163], ["O", 0.3263, 0.1922, 0.6255], ["Si", 0.7894, 0.2318, 0.5026], ["Si", 0.5873, 0.931, 0.8239], ["N", 0.6121, 0.5241, 0.623], ["Si", 0.72, 0.7016, 0.3654], ["O", 0.1468, 0.3559, 0.2975], ["O", 0.8392, 0.8395, 0.5795], ["O", 0.1362, 0.7718, 0.091], ["N", 0.4047, 0.8279, 0.5303], ["O", 0.7587, 0.1009, 0.545], ["O", 0.3324, 0.334, 0.4534], ["O", 0.0996, 0.061, 0.9566], ["O", 0.1988, 0.8217, 0.6793], ["O", 0.1425, 0.412, 0.7143], ["Si", 0.1578, 0.4057, 0.845], ["Si", 0.2116, 0.1175, 0.58], ["N", 0.913, 0.2209, 0.9243], ["O", 0.5692, 0.4507, 0.3992], ["O", 0.5222, 0.807, 0.8428], ["O", 0.4125, 0.1726, 0.9963], ["O", 0.2726, 0.8677, 0.2379], ["Si", 0.9644, 0.0737, 0.9156], ["O", 0.2719, 0.4711, 0.896], ["Si", 0.2564, 0.798, 0.0193], ["La", 0.6258, 0.926, 0.5247], ["O", 0.6901, 0.415, 0.2167], ["Si", 0.6493, 0.7632, 0.1454], ["N", 0.1537, 0.1913, 0.4639], ["Si", 0.6816, 0.6403, 0.6843], ["O", 0.925, 0.241, 0.4624], ["O", 0.1527, 0.2725, 0.8978], ["O", 0.0141, 0.1775, 0.2777], ["O", 0.6775, 0.6338, 0.8258], ["Si", 0.8039, 0.8957, 0.0008], ["O", 0.068, 0.2867, 0.0978], ["O", 0.2447, 0.752, 0.895], ["Si", 0.5609, 0.9839, 0.2098], ["O", 0.0128, 0.7244, 0.5295], ["O", 0.0373, 0.4375, 0.9167], ["O", 0.602, 0.6697, 0.4334], ["N", 0.863, 0.0348, 0.0194], ["Si", 0.5696, 0.6878, 0.9001], ["O", 0.5166, 0.3152, 0.5936], ["O", 0.6312, 0.7578, 0.6394], ["La", 0.7351, 0.1764, 0.7393], ["O", 0.0657, 0.947, 0.2095], ["O", 0.7999, 0.2498, 0.1215], ["Si", 0.872, 0.7083, 0.5553], ["O", 0.8236, 0.6407, 0.4439], ["O", 0.4148, 0.5824, 0.504], ["O", 0.5087, 0.031, 0.8815], ["Si", 0.2328, 0.2719, 0.3727], ["O", 0.2858, 0.6208, 0.7321], ["O", 0.4208, 0.4455, 0.7317], ["Si", 0.0914, 0.6687, 0.4309], ["O", 0.4361, 0.0489, 0.2374]]}, "run_times": ["r²SCAN and HSE06 on the channel's crystal in our DFT code (4 atoms): 11 s on 16 vCPUs (Intel Xeon).", "melt, quench and vibrations of the glass with PET-MAD, 6 runs (112 atoms): 2,209 to 2,926 s each on 4 vCPUs (AMD EPYC).", "r²SCAN relaxation of the glass in our DFT code, 6 runs (112 atoms): 128 to 378 s each on 16 vCPUs (AMD EPYC, Intel Xeon).", "levels of the glass in our DFT code, once with HSE06 and twice with dielectric-dependent PBE0, 6 runs (112 atoms): 214 to 426 s each on 16 vCPUs (AMD EPYC).", "melt and quench of the insulator on the channel with PET-MAD, 10 runs (289 atoms): 1,390 to 3,757 s each on 16 vCPUs (AMD EPYC).", "r²SCAN relaxation of the stack in our DFT code, 10 runs (379 atoms): 383 to 1,233 s each on 16 vCPUs (AMD EPYC, Intel Xeon)."]}